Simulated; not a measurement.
{"formula": "HfO2", "space_group": "P4_2/nmc", "property": "a dopant's or impurity's charge states, levels and formation energy", "of": {"defect": "interstitial Mn"}, "series": ["Guests between the atoms in HfO2 (P4_2/nmc)", "Mn between the atoms in different crystals"], "results": {"r²SCAN": {"method": {"name": "r²SCAN supercell at one k-point, searched from several starting structures in PBEsol, corrected for its size, and set against HSE06's band edges", "program": "VASP 6.6.1 for the supercells and the alignment of the band edges, and our DFT code for the host's permittivities, gap in HSE06 and competing phases, with our own scripts for the search, the relaxations and the size correction", "known_error": "As it's run here, against 10 measured levels of interstitials (all in Si or Ge), this method was 0.08 eV off on average, or 7% of the gap (18% at worst), where guessing mid-gap is 27% off. Any that it didn't find in the gap (2) count as at its edge. That passed our mark. The tests of the method as it's run here weren't blind: the calculation, and our rules for which values count, were refined after results on those cases had been seen, though nothing was fitted to them. Formation energies were checked only for 8 interstitial 3d metals in Si, and were 0.43 eV (16%) from measured ones on average, and mostly too low.", "formation_energies": "They are VASP's, and aren't shifted to our DFT code's, since no repeat in that code gave one. Only one of the host's elements is set by our DFT code's formation energy of the host. VASP's PAW files here are lighter, and on 247 binary compounds such files' formation energies differed from our DFT code's by 2% on average, but by up to 0.6 eV an ion in oxides."}, "values": {"stable_charges": null, "transition_levels": null, "formation_energy_with_fermi_level_at_valence_band_top_eV": null, "formation_energy_with_fermi_level_in_mid_gap_eV": null}}, "HSE06": {"method": {"name": "HSE06 supercell at one k-point, with the atoms relaxed from where r²SCAN left them after a search in PBEsol, and also from where the other hybrid did, and corrected for its size", "program": "Our DFT code, after the semilocal runs in VASP 6.6.1, with our own scripts for the search, the relaxations and the size correction", "known_error": "As it's run here, against 9 measured levels of interstitials (all in Si or Ge), this method was 0.13 eV off on average, or 12% of the gap (28% at worst), where guessing mid-gap is 26% off. Any that it didn't find in the gap (2) count as at its edge. That missed our pass mark, since it lacked over a fifth of the levels. It gave no value for 1 more. The tests of the method as it's run here weren't blind: the calculation, and our rules for which values count, were refined after results on those cases had been seen, though nothing was fitted to them."}, "values": {"stable_charges": null, "transition_levels": null}}, "DD-RSH-CAM": {"method": {"name": "DD-RSH-CAM supercell at one k-point, with the atoms relaxed from where r²SCAN left them after a search in PBEsol, and also from where the other hybrid did, and corrected for its size", "program": "Our DFT code, after the semilocal runs in VASP 6.6.1, with our own scripts for the search, the relaxations and the size correction", "known_error": "As it's run here, against 9 measured levels of interstitials (all in Si or Ge), this method was 0.23 eV off on average, or 20% of the gap (54% at worst), and mostly too high, where guessing mid-gap is 26% off. Any that it didn't find in the gap (2) count as at its edge. That missed our pass mark, since it lacked over a fifth of the levels. It gave no value for 1 more. The tests of the method as it's run here weren't blind: the calculation, and our rules for which values count, were refined after results on those cases had been seen, though nothing was fitted to them."}, "values": {"stable_charges": null, "transition_levels": null}}}, "explaining_quantities": {"about": "These are for the first supercell, and the charges that came out stable, except those whose energy is only an estimate. Each functional relaxes from the last one's structure, and stops once it's predicted to gain under 8 meV more (16 in r²SCAN, after its first step), so distances may be a few hundredths of an Å off its own minimum, or still the last one's. One k-point can split bonds that should be equal, by as much as 6% for a soft centre in a narrow gap, and so a splitting of that size doesn't show a real distortion. A guest's move off its site may be false too. Orbitals are Kohn–Sham ones at the supercell's one k-point, which misses the band edges, and count from that functional's own valence-band top with no correction for the cell's charge, so they aren't transition levels. The nearest atoms needn't all be bonded.", "host_band_edges_on_r²SCAN's_structure_with_the_mean_potentials_aligned": {"r²SCAN": {"valence_band_top_eV": 0.0, "conduction_band_bottom_eV": 5.25}, "HSE06": {"valence_band_top_eV": -0.68, "conduction_band_bottom_eV": 5.68}}, "r²SCAN": {"moments_and_shares": "within VASP's atomic spheres", "by_charge": {"+7": {"is_settled": false, "nearest_atoms_Å": {"O": [1.82, 1.87, 1.87, 1.89, 1.9, 1.94]}, "largest_move_of_a_host_atom_Å": 1.19, "the_cell's_moment_μB": 4, "moment_on_the_guest_μB": 2.71, "highest_filled_orbital": {"eV": 0.11, "percent_on_the_guest": 32}, "lowest_empty_orbital": {"eV": 1.12, "percent_on_the_guest": 0}}, "+6": {"is_settled": false, "nearest_atoms_Å": {"O": [1.82, 1.88, 1.88, 1.88, 1.88, 1.91]}, "largest_move_of_a_host_atom_Å": 1.15, "moment_on_the_guest_μB": 2.71, "highest_filled_orbital": {"eV": 0.14, "percent_on_the_guest": 28}, "lowest_empty_orbital": {"eV": 3.21, "percent_on_the_guest": 80}}, "+4": {"is_settled": false, "nearest_atoms_Å": {"O": [1.85, 1.85, 1.88, 1.88, 1.9, 1.9]}, "largest_move_of_a_host_atom_Å": 0.73, "moment_on_the_guest_μB": 2.68, "highest_filled_orbital": {"eV": 0.08, "percent_on_the_guest": 13}, "lowest_empty_orbital": {"eV": 2.7, "percent_on_the_guest": 79}}, "+3": {"is_settled": false, "nearest_atoms_Å": {"O": [1.86, 1.86, 1.93, 1.93, 1.97, 1.97]}, "largest_move_of_a_host_atom_Å": 0.54, "the_cell's_moment_μB": 2, "moment_on_the_guest_μB": 1.85, "highest_filled_orbital": {"eV": 1.84, "percent_on_the_guest": 74}, "lowest_empty_orbital": {"eV": 3.25, "percent_on_the_guest": 79}}, "+2": {"is_settled": false, "no_atom_moved_in_this_functional": true, "nearest_atoms_Å": {"O": [2.07, 2.07, 2.08, 2.08, 2.36, 2.4, 2.41]}, "largest_move_of_a_host_atom_Å": 0.26, "the_cell's_moment_μB": 5, "moment_on_the_guest_μB": 4.31, "highest_filled_orbital": {"eV": 1.48, "percent_on_the_guest": 64}, "lowest_empty_orbital": {"eV": 3.58, "percent_on_the_guest": 57}}, "+1": {"is_settled": false, "no_atom_moved_in_this_functional": true, "nearest_atoms_Å": {"O": [2.15, 2.15, 2.15, 2.15, 2.34, 2.35, 2.36, 2.36], "Hf": [2.67, 2.68, 2.67, 2.68]}, "largest_move_of_a_host_atom_Å": 0.26, "the_cell's_moment_μB": 4, "moment_on_the_guest_μB": 3.72, "highest_filled_orbital": {"eV": 3.06, "percent_on_the_guest": 59}, "lowest_empty_orbital": {"eV": 4.24, "percent_on_the_guest": 53}}, "0": {"is_settled": false, "nearest_atoms_Å": {"O": [2.15, 2.15, 2.16, 2.16, 2.38, 2.38, 2.38], "Hf": [2.64, 2.65, 2.65, 2.65]}, "largest_move_of_a_host_atom_Å": 0.14, "moment_on_the_guest_μB": 3.04, "highest_filled_orbital": {"eV": 3.51, "percent_on_the_guest": 57}, "lowest_empty_orbital": {"eV": 5.44, "percent_on_the_guest": 2}}, "-2": {"is_settled": false, "nearest_atoms_Å": {"O": [2.01, 2.03, 2.07, 2.15], "Hf": [2.42]}, "largest_move_of_a_host_atom_Å": 0.48, "the_cell's_moment_μB": 1, "moment_on_the_guest_μB": 1.3, "highest_filled_orbital": {"eV": 4.06, "percent_on_the_guest": 73}, "lowest_empty_orbital": {"eV": 5.34}}}}, "HSE06": {"moments_and_shares": "Hirshfeld's and Voronoi's, in our DFT code", "by_charge": {"+7": {"is_settled": false, "nearest_atoms_Å": {"O": [1.8, 1.84, 1.86, 1.87, 1.88, 1.92]}, "largest_move_of_a_host_atom_Å": 1.19, "the_cell's_moment_μB": 4, "moment_on_the_guest_μB": 2.68, "highest_filled_orbital": {"eV": 0.0, "percent_on_the_guest": 0}, "lowest_empty_orbital": {"percent_on_the_guest": 0}}, "+6": {"is_settled": false, "nearest_atoms_Å": {"O": [1.81, 1.87, 1.87, 1.87, 1.87, 1.89]}, "largest_move_of_a_host_atom_Å": 1.18, "moment_on_the_guest_μB": 2.67, "highest_filled_orbital": {"eV": 0.03, "percent_on_the_guest": 1}, "lowest_empty_orbital": {"eV": 4.71, "percent_on_the_guest": 67}}, "+4": {"is_settled": false, "nearest_atoms_Å": {"O": [1.84, 1.84, 1.87, 1.87, 1.88, 1.88]}, "largest_move_of_a_host_atom_Å": 0.72, "moment_on_the_guest_μB": 2.65, "highest_filled_orbital": {"eV": -0.05, "percent_on_the_guest": 2}, "lowest_empty_orbital": {"eV": 4.2, "percent_on_the_guest": 67}}, "+3": {"is_settled": false, "nearest_atoms_Å": {"O": [1.85, 1.86, 1.93, 1.93, 1.96, 1.96]}, "largest_move_of_a_host_atom_Å": 0.55, "the_cell's_moment_μB": 2, "moment_on_the_guest_μB": 1.79, "highest_filled_orbital": {"eV": 1.32, "percent_on_the_guest": 65}, "lowest_empty_orbital": {"eV": 4.96, "percent_on_the_guest": 62}}, "+2": {"is_settled": false, "nearest_atoms_Å": {"O": [2.08, 2.08, 2.08, 2.08, 2.34, 2.35, 2.38, 2.39]}, "largest_move_of_a_host_atom_Å": 0.27, "the_cell's_moment_μB": 5, "moment_on_the_guest_μB": 4.28, "highest_filled_orbital": {"eV": 1.07, "percent_on_the_guest": 48}, "lowest_empty_orbital": {"eV": 5.05, "percent_on_the_guest": 39}}, "+1": {"is_settled": false, "nearest_atoms_Å": {"O": [2.16, 2.16, 2.16, 2.16, 2.34, 2.34, 2.34, 2.34], "Hf": [2.67, 2.67, 2.67, 2.67]}, "largest_move_of_a_host_atom_Å": 0.26, "the_cell's_moment_μB": 4, "moment_on_the_guest_μB": 3.65, "highest_filled_orbital": {"eV": 3.35, "percent_on_the_guest": 55}, "lowest_empty_orbital": {"eV": 5.72, "percent_on_the_guest": 36}}, "0": {"is_settled": false, "nearest_atoms_Å": {"O": [2.16, 2.16, 2.16, 2.16, 2.36, 2.36, 2.36, 2.36], "Hf": [2.64, 2.64, 2.65, 2.64]}, "largest_move_of_a_host_atom_Å": 0.14, "moment_on_the_guest_μB": 3.04, "highest_filled_orbital": {"eV": 4.09, "percent_on_the_guest": 52}, "lowest_empty_orbital": {"eV": 6.51, "percent_on_the_guest": 2}}, "-1": {"is_settled": false, "nearest_atoms_Å": {"O": [2.16, 2.17, 2.2, 2.2, 2.3, 2.33, 2.38, 2.45], "Hf": [2.62, 2.63, 2.68, 2.68]}, "largest_move_of_a_host_atom_Å": 0.24, "the_cell's_moment_μB": 2, "moment_on_the_guest_μB": 3.09, "highest_filled_orbital": {"eV": 5.15, "percent_on_the_guest": 4}, "lowest_empty_orbital": {"eV": 6.33, "percent_on_the_guest": 1}}, "-2": {"is_settled": false, "nearest_atoms_Å": {"O": [2.01, 2.02, 2.08, 2.14, 2.16], "Hf": [2.43]}, "largest_move_of_a_host_atom_Å": 0.49, "the_cell's_moment_μB": 1, "moment_on_the_guest_μB": 1.35, "highest_filled_orbital": {"eV": 4.32, "percent_on_the_guest": 58}, "lowest_empty_orbital": {"eV": 6.48, "percent_on_the_guest": 1}}}}, "DD-RSH-CAM": {"moments_and_shares": "Hirshfeld's and Voronoi's, in our DFT code", "by_charge": {"+7": {"is_settled": false, "nearest_atoms_Å": {"O": [1.8, 1.84, 1.85, 1.87, 1.87, 1.91]}, "largest_move_of_a_host_atom_Å": 1.18, "the_cell's_moment_μB": 4, "highest_filled_orbital": {"eV": -0.01, "percent_on_the_guest": 0}, "lowest_empty_orbital": {"eV": 4.05, "percent_on_the_guest": 0}}, "+6": {"is_settled": false, "nearest_atoms_Å": {"O": [1.8, 1.85, 1.85, 1.85, 1.86, 1.88]}, "largest_move_of_a_host_atom_Å": 1.19, "moment_on_the_guest_μB": 2.85, "highest_filled_orbital": {"eV": 0.0, "percent_on_the_guest": 1}, "lowest_empty_orbital": {"eV": 6.0, "percent_on_the_guest": 51}}, "+3": {"is_settled": false, "nearest_atoms_Å": {"O": [1.87, 1.87, 1.88, 1.9, 2.1, 2.15]}, "the_cell's_moment_μB": 4, "moment_on_the_guest_μB": 3.57, "highest_filled_orbital": {"eV": 0.54, "percent_on_the_guest": 26}, "lowest_empty_orbital": {"eV": 6.17, "percent_on_the_guest": 56}}, "+2": {"is_settled": false, "nearest_atoms_Å": {"O": [2.08, 2.08, 2.08, 2.08, 2.35, 2.35, 2.38, 2.39]}, "largest_move_of_a_host_atom_Å": 0.27, "the_cell's_moment_μB": 5, "moment_on_the_guest_μB": 4.4, "highest_filled_orbital": {"eV": 0.47}, "lowest_empty_orbital": {"eV": 6.43, "percent_on_the_guest": 25}}, "+1": {"is_settled": false, "nearest_atoms_Å": {"O": [2.15, 2.15, 2.16, 2.16, 2.33, 2.34, 2.34, 2.34], "Hf": [2.68, 2.68, 2.69, 2.69]}, "largest_move_of_a_host_atom_Å": 0.28, "the_cell's_moment_μB": 4, "moment_on_the_guest_μB": 3.93, "highest_filled_orbital": {"eV": 4.48, "percent_on_the_guest": 42}, "lowest_empty_orbital": {"eV": 7.12, "percent_on_the_guest": 23}}, "0": {"is_settled": false, "nearest_atoms_Å": {"O": [2.15, 2.15, 2.16, 2.16, 2.35, 2.35, 2.36, 2.36]}, "largest_move_of_a_host_atom_Å": 0.14, "moment_on_the_guest_μB": 3.52, "highest_filled_orbital": {"eV": 5.05, "percent_on_the_guest": 39}, "lowest_empty_orbital": {"eV": 7.46}}, "-1": {"is_settled": false, "nearest_atoms_Å": {"O": [2.15, 2.16, 2.19, 2.21, 2.28, 2.32, 2.38, 2.45], "Hf": [2.64, 2.64, 2.68]}, "largest_move_of_a_host_atom_Å": 0.26, "the_cell's_moment_μB": 2, "moment_on_the_guest_μB": 3.59, "highest_filled_orbital": {"eV": 5.56, "percent_on_the_guest": 7}, "lowest_empty_orbital": {"eV": 7.32, "percent_on_the_guest": 1}}, "-2": {"is_settled": false, "nearest_atoms_Å": {"O": [2.12, 2.17, 2.2, 2.21, 2.49, 2.61], "Hf": [2.57, 2.6, 2.63]}, "largest_move_of_a_host_atom_Å": 0.43, "the_cell's_moment_μB": 1, "moment_on_the_guest_μB": 3.55, "highest_filled_orbital": {"eV": 5.79, "percent_on_the_guest": 9}, "lowest_empty_orbital": {"eV": 7.56}}}}}, "structure": {"host": {"relaxed_in": "r²SCAN", "relaxed_by": "our DFT code", "origin_choice": 2, "cell": {"a": 3.576, "c": 5.202}, "sites": [["Hf", "2a", 0.75, 0.25, 0.75], ["O", "4d", 0.25, 0.25, 0.0538]], "starting_structure": "a calculated one from the Materials Project"}, "defect_in_r²SCAN": {"supercell_vectors_Å": [[3.576, 7.153, -5.202], [3.576, 7.153, 5.202], [7.153, -3.576, -5.202]], "the_16_nearest_atoms_from_the_guest_by_charge_Å": {"+7, not settled": [["O", -1.77, 0.0, 0.42], ["O", 0.21, 1.37, 1.25], ["O", 1.79, 0.02, -0.56], ["O", -0.34, 1.4, -1.23], ["O", 0.2, -1.38, 1.28], ["O", -0.28, -1.49, -1.21], ["Hf", 0.21, 0.0, -2.68], ["Hf", -1.73, 2.04, 0.49], ["Hf", -1.73, -2.05, 0.5], ["Hf", 2.24, -1.72, 0.58], ["Hf", 2.19, 1.83, 0.57], ["O", 2.24, 0.02, 1.97], ["Hf", 0.53, -0.08, 3.08], ["O", -1.54, 0.09, 3.23], ["O", -1.69, -0.08, -3.34], ["O", -3.22, -1.65, -0.96]], "+6, not settled": [["O", -1.77, -0.01, 0.43], ["O", 1.79, 0.01, -0.57], ["O", 0.2, 1.38, 1.26], ["O", -0.33, 1.39, -1.22], ["O", 0.21, -1.38, 1.26], ["O", -0.28, -1.44, -1.22], ["Hf", 0.19, -0.02, -2.69], ["Hf", -1.74, 2.02, 0.47], ["Hf", -1.72, -2.04, 0.49], ["Hf", 2.23, -1.75, 0.55], ["Hf", 2.19, 1.83, 0.52], ["O", 2.22, 0.01, 1.95], ["Hf", 0.52, -0.02, 3.1], ["O", -1.56, 0.01, 3.15], ["O", -3.21, -1.72, -1.01], ["O", -1.68, -0.1, -3.39]], "+4, not settled": [["O", 0.01, -1.84, 0.19], ["O", -0.01, 1.84, 0.2], ["O", 1.36, 0.0, -1.29], ["O", -1.36, 0.0, -1.3], ["O", 1.46, 0.04, 1.21], ["O", -1.47, -0.04, 1.21], ["Hf", 0.0, 0.0, 2.67], ["Hf", 1.84, 2.01, -0.77], ["Hf", -1.86, -2.01, -0.77], ["Hf", 1.88, -2.0, -0.79], ["Hf", -1.88, 2.0, -0.78], ["O", 0.01, 1.89, -2.3], ["O", 0.0, -1.88, -2.31], ["Hf", 0.0, 0.0, -3.24], ["O", 0.11, -1.93, 3.06], ["O", -0.1, 1.93, 3.07]], "+3, not settled": [["O", 0.0, -1.84, 0.22], ["O", 0.0, 1.85, 0.23], ["O", 1.41, 0.0, -1.32], ["O", -1.4, 0.01, -1.33], ["O", 1.58, 0.02, 1.17], ["O", -1.59, -0.01, 1.16], ["Hf", 0.0, 0.0, 2.48], ["Hf", 1.84, 1.99, -0.76], ["Hf", -1.86, -1.98, -0.75], ["Hf", -1.88, 1.96, -0.75], ["Hf", 1.87, -1.97, -0.76], ["O", 0.02, 1.89, -2.29], ["O", 0.0, -1.88, -2.31], ["Hf", 0.0, 0.0, -3.21], ["O", 0.1, -1.9, 3.04], ["O", -0.07, 1.9, 3.06]], "+2, not settled": [["O", -1.86, 0.02, -0.9], ["O", 1.87, -0.03, -0.89], ["O", 0.02, 1.9, 0.85], ["O", -0.03, -1.9, 0.85], ["O", 1.69, -0.09, 1.65], ["O", -1.7, 0.1, 1.65], ["O", 0.1, 1.7, -1.69], ["O", -0.09, -1.72, -1.69], ["Hf", 1.91, 1.97, -0.1], ["Hf", 1.96, -1.93, 0.05], ["Hf", -1.98, 1.91, 0.05], ["Hf", -1.92, -1.98, -0.1], ["Hf", -0.01, 0.0, 2.84], ["Hf", -0.01, -0.01, -2.86], ["O", -0.08, 1.86, 3.59], ["O", 0.07, -1.87, 3.59]], "+1, not settled": [["O", 1.95, -0.01, -0.9], ["O", -1.94, 0.01, -0.91], ["O", 0.01, 1.95, 0.9], ["O", -0.02, -1.96, 0.9], ["O", 1.67, -0.01, 1.64], ["O", -1.68, 0.01, 1.64], ["O", 0.01, 1.68, -1.65], ["O", 0.0, -1.68, -1.65], ["Hf", 1.88, -1.9, 0.02], ["Hf", -1.89, 1.89, 0.02], ["Hf", 1.89, 1.89, -0.03], ["Hf", -1.9, -1.89, -0.03], ["Hf", -0.01, 0.0, 2.86], ["Hf", -0.01, 0.0, -2.86], ["O", 0.04, -1.87, 3.61], ["O", 1.86, 0.04, -3.61]], "0, not settled": [["O", 1.92, -0.02, -0.97], ["O", -1.92, 0.01, -0.97], ["O", 0.01, 1.92, 0.98], ["O", -0.01, -1.92, 0.98], ["O", 0.02, 1.75, -1.6], ["O", -0.02, -1.76, -1.6], ["O", 1.75, -0.02, 1.61], ["O", -1.75, 0.02, 1.61], ["Hf", 1.86, 1.87, -0.02], ["Hf", -1.87, -1.88, -0.02], ["Hf", -1.88, 1.87, 0.03], ["Hf", 1.88, -1.87, 0.03], ["Hf", 0.0, 0.0, -2.71], ["Hf", 0.0, 0.0, 2.72], ["O", -1.83, -0.04, -3.61], ["O", 1.84, 0.04, -3.61]], "-2, not settled": [["O", 1.49, 0.01, -1.34], ["O", 1.55, 0.22, 1.29], ["O", -1.81, 0.01, 1.0], ["O", -0.16, -2.09, 0.46], ["O", -0.19, 2.11, 0.49], ["Hf", -0.19, 0.1, 2.42], ["Hf", 1.64, 1.91, -0.5], ["Hf", 1.59, -1.93, -0.61], ["Hf", -1.86, -1.67, -0.61], ["Hf", -1.88, 1.73, -0.6], ["O", -0.35, -1.85, -2.2], ["O", -0.37, 1.9, -2.18], ["O", -2.49, 0.03, -1.62], ["Hf", -0.24, 0.03, -2.96], ["O", -0.4, -1.79, 3.06], ["O", -0.44, 1.98, 3.15]]}}}, "notes": {"on all the methods": ["Charges from +7 to −3 were calculated, in a supercell of 60 atoms whose images lie 9.5 Å apart. There, at one mean-value k-point, away from Γ, VASP relaxed 55 defect structures with PBEsol, and then, with r²SCAN, the best at each charge that the defect held. A relaxation stops, often at its first step in the second functional, once it is predicted to gain under 4 meV more in the first or 8 meV in the second (16 after its first step), and that gain is counted. One that runs out of steps may have up to 50 meV left. The size correction (after Kumagai and Oba) uses a static permittivity of 17 to 175 by axis.", "Only its likeliest places were calculated, so a lower one may have been missed.", "A guest that takes a host atom's site, and leaves that atom between the others, can count as this defect too, but the search often misses such forms. The values aren't compared with those of the two as separate defects, which may cost less.", "Only the nearest neighbours are listed, so longer bonds may be left out.", "Every value leaves out spin–orbit coupling, which in r²SCAN hardly changes the host's gap.", "The host was relaxed with its symmetry kept. On a coarser k-mesh that both codes took, VASP's gap with the supercell's PAW files differs from our DFT code's in HSE06 by −0.059 eV (−0.9%), and in DD-RSH-CAM by −0.156 eV (−2.1%). The conduction-band bottom is set by our DFT code's gap, so depths below it from VASP's cells would change by as much against VASP's own.", "DD-RSH-CAM's share of exact exchange comes from the electronic permittivity in r²SCAN, and wasn't made self-consistent. Fitted to the screening in the random-phase approximation on r²SCAN's bands, its inverse range is 1.53 Å⁻¹.", "The search can miss a lower structure. In the quickest 59 settled defects of a random sample, twelve further random starting structures at each charge that they held lowered the least energy at some Fermi level by over 0.1 eV in 8, in r²SCAN's first supercell, and by up to 1.3 eV (26% of that gap). This record's search had no such random structures.", "To scale any error here, 0.1 eV is 1.6% of this crystal's gap in HSE06. The tests and other runs of ours that the methods' notes cite mostly used earlier builds of the programs."], "on r²SCAN": ["The band edges are HSE06's, by our DFT code, 6.4 eV apart, with the top placed by VASP. Aligned by the mean electrostatic potential, HSE06's valence-band top lies 0.68 eV below r²SCAN's, and its conduction-band bottom 0.43 eV above r²SCAN's, whose gap is 5.25 eV with the supercell's settings. Unless it is said below, a deep level stays put while those edges move, so its depth changes by that edge's shift.", "The defect's levels aren't settled, since at a charge of −2 and −3 a rearrangement reached the far half of the cell. Started from the same rearrangement, the perfect supercell gains nothing that matters in PBEsol, so the rearrangement is the defect's own, and reaches too far for this cell.", "The study goes on without counting those runs of the defect, so none of the numbers below is settled. That leaves no calculated state at a charge of −3, though one there may be stable. It may lie far lower, so any formation energy below may be far too high, and any charge beyond those that were calculated is a guess. It takes more than one electron at once (negative U), and there the charge −1 lies 0.11 eV higher.", "At a charge of +3, with two unpaired electrons and 90% of the atoms' spin on one Mn, it has 6 O at 1.86 to 1.97 Å. At a charge of +2, with five unpaired electrons and 90% of the atoms' spin on one Mn, it has 8 O at 2.07 to 2.41 Å. At a charge of +4, with three unpaired electrons and 92% of the atoms' spin on one Mn, it has 6 O at 1.85 to 1.90 Å, and one Hf atom has moved 0.7 Å away from it. At a charge of +1, with four unpaired electrons and 88% of the atoms' spin on one Mn, it has 8 O at 2.15 to 2.36 Å. At a charge of 0, with three unpaired electrons and 84% of the atoms' spin on one Mn, it has 8 O at 2.15 to 2.38 Å.", "Where the energy is below zero, the defect would form until it had moved the Fermi level.", "At a charge of +4 the defect can capture an electron from the conduction-band bottom, which frees 3.71 eV. Its luminescence isn't settled, since its levels aren't, so these numbers are only for information. The atoms then move, by 3.2 amu^½ Å in mass-weighted distance, and give 1.24 eV to phonons, so the emission peaks at 2.46 eV. Of that relaxation, 0.48 eV is the correction for the cell's size, mostly for the ions' polarisation beyond it. The motion and its forces are only those within the cell. By the forces that set off that motion, the phonons' mean energy is 62 meV, and so the Huang–Rhys factor is 20. That makes the band 0.65 eV wide at half its height in the cold, and 0.71 eV at 300 K. The two states' parabolas cross 1.2 eV up, which is the classical barrier to capture without light. Any error in HSE06's gap passes into these energies.", "At a charge of −2 and −3 at least one starting structure didn't settle, or moved atoms too far out for this cell, and is left out. Where Mn has a partly filled d or f shell, its levels are less sure, since r²SCAN misplaces such a shell. The spin isn't settled, since with one unpaired electron the charge of +2 lies only about 0.13 eV higher than with five. At a charge of +7 the correction for the cell's size is 1.8 eV. It takes the charge as a point, and hasn't been tested here at so high a charge, so what rests on that state is less sure than usual.", "These further numbers aren't settled. States at a charge of −2 and −3 aren't counted, since a rearrangement reached the far half of the cell. If they are counted, then by r²SCAN's own states, at +7, +6, +5, +4, +3, +2, +1, 0, −1, −2 and −3, (0/−2) lies 1.01 eV below the conduction-band bottom, and (−2/−3) lies 0.77 eV below the conduction-band bottom.", "The chemical potentials rest on energies at 0 K in r²SCAN, by our DFT code, of the elements, the host and any competing phases, each relaxed within its symmetry and searched for lower magnetic states in small cells. Those phases were picked from lists of known and predicted crystals by earlier calculations and learned potentials' estimates, so one may have been missed. Unmeasured cells that seem to be only the host with a little of the guest weren't counted."], "on HSE06": ["The defect's levels aren't settled, since at a charge of −2 and −3 a rearrangement reached the far half of the cell. Started from the same rearrangement, the perfect supercell gains nothing that matters in PBEsol, so the rearrangement is the defect's own, and reaches too far for this cell. The study goes on without counting those runs of the defect, so none of the numbers below is settled. That leaves no calculated state at a charge of −3, though one there may be stable. It may lie far lower, so any formation energy below may be far too high, and any charge beyond those that were calculated is a guess.", "Our DFT code then relaxed the perfect cell and 19 of the defect's structures in HSE06, on the same lattice. The perfect cell's atoms moved by up to 0.02 Å, which gained 0.04 eV, and the defect's structures were given the same moves beforehand. The valence-band top and the gap of 6.33 eV are HSE06's by our DFT code for the crystal's own cell, whose atoms were relaxed likewise, but on a k-mesh and with its symmetry kept. That narrowed the gap by 0.03 eV.", "At each structure's end our DFT code searched for a lower electronic state, with the net spin free. The atoms were held in that search, so it can miss a state that is lower only once they have moved. For the states that count it found none more than 0.03 eV lower.", "At a charge of −1 the defect was also relaxed from the structure and spin that it has in DD-RSH-CAM, which gave the state that counts, whose gain on relaxing is from there. At a charge of −2 the defect was also relaxed from the structure and spin that it has in DD-RSH-CAM, which gave no clearly lower state that it holds tightly.", "At a charge of +3, with two unpaired electrons and 88% of the atoms' spin on one Mn, it has 6 O at 1.85 to 1.96 Å. At a charge of +4, with three unpaired electrons and 89% of the atoms' spin on one Mn, it has 6 O at 1.84 to 1.88 Å, and one Hf atom has moved 0.7 Å away from it. At a charge of +2, with five unpaired electrons and 86% of the atoms' spin on one Mn, it has 8 O at 2.08 to 2.39 Å. At a charge of +1, with four unpaired electrons and 88% of the atoms' spin on one Mn, it has 8 O at 2.16 to 2.34 Å. At a charge of +6, with three unpaired electrons and 89% of the atoms' spin on one Mn, it has 6 O at 1.81 to 1.89 Å, and 2 O atoms have moved 1.1 to 1.2 Å off their sites, and two O have formed a bond of 1.45 Å.", "The defect's own relaxation in HSE06 gained 0.07 eV at +7, 0.08 eV at +6, 0.05 eV at +5, 0.04 eV at +4, 0.03 eV at +3, 0.01 eV at +2, 0.01 eV at +1, 0.00 eV at 0, 0.04 eV at −1 and 0.05 eV at −2.", "At a charge of +4 the defect can capture an electron from the conduction-band bottom, which frees 3.89 eV. Its luminescence isn't settled, since its levels aren't, so these numbers are only for information. The atoms then move, by 3.0 amu^½ Å in mass-weighted distance, and give 1.25 eV to phonons, so the emission peaks at 2.64 eV. Of that relaxation, 0.53 eV is the correction for the cell's size, mostly for the ions' polarisation beyond it. The motion and its forces are only those within the cell. By the forces that set off that motion, the phonons' mean energy is 68 meV, and so the Huang–Rhys factor is 18. That makes the band 0.69 eV wide at half its height in the cold, and 0.74 eV at 300 K. The two states' parabolas cross 1.4 eV up, which is the classical barrier to capture without light. Any error in HSE06's gap passes into these energies.", "At a charge of −2 and −3 at least one starting structure didn't settle, or moved atoms too far out for this cell, and is left out. Where Mn has a partly filled d or f shell, its levels are less sure, since its starting structures and spins come from semilocal functionals, and a hybrid too can misplace such a shell. That near the conduction-band bottom, and at so high a charge, (−1/−2) may not lie in the gap at all, given the error of the correction for the cell's size. At a charge of +7 the correction for the cell's size is 0.3 eV. It takes the charge as a point, and hasn't been tested here at so high a charge, so what rests on that state is less sure than usual.", "These further numbers aren't settled. States at a charge of −2 and −3 aren't counted, since a rearrangement reached the far half of the cell before the hybrid's own relaxation. If they are counted, then by HSE06's own states, at +7, +6, +5, +4, +3, +2, +1, 0, −1, −2 and −3, (0/−2) lies 0.87 eV below the conduction-band bottom, and (−2/−3) lies 0.10 eV below the conduction-band bottom."], "on DD-RSH-CAM": ["The defect's levels aren't settled, since at a charge of −2 and −3 a rearrangement reached the far half of the cell. Started from the same rearrangement, the perfect supercell gains nothing that matters in PBEsol, so the rearrangement is the defect's own, and reaches too far for this cell. The study goes on without counting those runs of the defect, so none of the numbers below is settled. That leaves no calculated state at a charge of −3, though one there may be stable. It may lie far lower, so any formation energy below may be far too high, and any charge beyond those that were calculated is a guess.", "Our DFT code then relaxed the perfect cell and 20 of the defect's structures in DD-RSH-CAM, on the same lattice. The perfect cell's atoms moved by up to 0.02 Å, which gained 0.02 eV, and the defect's structures were given the same moves beforehand. The valence-band top and the gap of 7.35 eV are DD-RSH-CAM's by our DFT code for the crystal's own cell, whose atoms were relaxed likewise, but on a k-mesh and with its symmetry kept. That narrowed the gap by 0.01 eV. DD-RSH-CAM's share of exact exchange falls from 100% at short range to 21% at long range, which is the inverse of the crystal's electronic permittivity, and is half way between at 0.3 Å. Where a band edge is made of d levels whose shell isn't full, DD-RSH-CAM's gap can be far too wide: by 1 to 3 eV in the monoxides from MnO to NiO (Liu et al., 2020, J. Phys.: Condens. Matter 32, 015502). In our tests it is 0.7 eV too wide in TiO₂, whose shell is empty, and in LiCoO₂, whose cobalt has no moment, it is 6.5 eV where HSE06 gives 4.2.", "At each structure's end our DFT code searched for a lower electronic state, with the net spin free. The atoms were held in that search, so it can miss a state that is lower only once they have moved. For the states that count it found none more than 0.03 eV lower.", "At a charge of +3 the defect was also relaxed from the structure and spin that it has in HSE06, which gave no clearly lower state that it holds tightly. At a charge of −2 the defect was also relaxed from the structure and spin that it has in HSE06, which gave no clearly lower state that it holds tightly. At a charge of −1 the defect was also relaxed from the structure and spin that it has in HSE06, which gave no clearly lower state that it holds tightly.", "That puts (+7/+6) 5.75 eV, (+6/+4) 4.19 eV, (+4/+3) 3.71 eV, (+3/+2) 3.22 eV, (+2/+1) 2.54 eV, (+1/0) 1.81 eV and (0/−2) 0.71 eV below HSE06's conduction-band bottom.", "At a charge of +3, with four unpaired electrons and 89% of the atoms' spin on one Mn, it has 6 O at 1.87 to 2.15 Å. At a charge of +2, with five unpaired electrons and 88% of the atoms' spin on one Mn, it has 8 O at 2.08 to 2.39 Å. At a charge of +1, with four unpaired electrons and 86% of the atoms' spin on one Mn, it has 8 O at 2.15 to 2.34 Å. At a charge of +6, with three unpaired electrons and 95% of the atoms' spin on one Mn, it has 6 O at 1.80 to 1.88 Å, and 2 O atoms have moved 1.0 to 1.2 Å off their sites, and two O have formed a bond of 1.44 Å. At a charge of 0, with three unpaired electrons and 79% of the atoms' spin on one Mn, it has 8 O at 2.15 to 2.36 Å.", "The defect's own relaxation in DD-RSH-CAM gained 0.13 eV at +7, 0.14 eV at +6, 0.09 eV at +5, 0.07 eV at +4, 0.04 eV at +3, 0.02 eV at +2, 0.01 eV at +1, 0.03 eV at 0, 0.58 eV at −1 and 0.76 eV at −2.", "At a charge of +3 the defect can capture an electron from the conduction-band bottom, which frees 4.35 eV. Its luminescence isn't settled, since its levels aren't, so these numbers are only for information. The atoms then move, by 10.3 amu^½ Å in mass-weighted distance, and give 2.25 eV to phonons, so the emission peaks at 2.10 eV. Of that relaxation, 0.42 eV is the correction for the cell's size, mostly for the ions' polarisation beyond it. The motion and its forces are only those within the cell. By the forces that set off that motion, the phonons' mean energy is 69 meV, and so the Huang–Rhys factor is 33. That makes the band 0.93 eV wide at half its height in the cold, and 1.00 eV at 300 K. The two states' parabolas cross 0.49 eV up, which is the classical barrier to capture without light. Any error in DD-RSH-CAM's gap passes into these energies.", "At a charge of −2 and −3 at least one starting structure didn't settle, or moved atoms too far out for this cell, and is left out. Where Mn has a partly filled d or f shell, its levels are less sure, since its starting structures and spins come from semilocal functionals, and a hybrid too can misplace such a shell. At a charge of +7 the correction for the cell's size is 0.3 eV. It takes the charge as a point, and hasn't been tested here at so high a charge, so what rests on that state is less sure than usual.", "These further numbers aren't settled. States at a charge of −2 and −3 aren't counted, since a rearrangement reached the far half of the cell before the hybrid's own relaxation. If they are counted, then by DD-RSH-CAM's own states, at +7, +6, +5, +4, +3, +2, +1, 0, −1, −2 and −3, (+1/−2) lies 1.24 eV below the conduction-band bottom, and the uncounted state at a charge of −3 misses being stable by 0.87 eV."]}, "run_times": ["HSE06 single point, with a search for lower states, in our DFT code (60 atoms): 15 s on one H200.", "HSE06 relaxation, with a search for lower states, in our DFT code (60 atoms): 15 s on one H200.", "HSE06 band edges of the host in our DFT code (6 atoms): 10 s on 16 vCPUs (AMD EPYC).", "HSE06 relaxation of the host's own cell in our DFT code (6 atoms): 26 s on 8 vCPUs (Intel Xeon).", "HSE06 band edges of the host in our DFT code (6 atoms): 33 s on 8 vCPUs (Intel Xeon).", "HSE06 relaxation, with a search for lower states, in our DFT code, 19 runs (61 atoms): 603 to 3,682 s each on 8 vCPUs (AMD EPYC, Intel Xeon).", "DD-RSH-CAM single point, with a search for lower states, in our DFT code (60 atoms): 37 s on one H200.", "DD-RSH-CAM relaxation, with a search for lower states, in our DFT code (60 atoms): 14 s on one H200.", "DD-RSH-CAM band edges of the host in our DFT code (6 atoms): 11 s on 16 vCPUs (AMD EPYC).", "DD-RSH-CAM relaxation of the host's own cell in our DFT code (6 atoms): 35 s on 8 vCPUs (AMD EPYC).", "DD-RSH-CAM band edges of the host in our DFT code (6 atoms): 24 s on 8 vCPUs (AMD EPYC).", "DD-RSH-CAM relaxation, with a search for lower states, in our DFT code, 21 runs (60 to 61 atoms): 642 to 6,870 s each on 8 vCPUs (AMD EPYC, Intel Xeon).", "HSE06 single point, with a search for lower states, in our DFT code (61 atoms): 627 s on 8 vCPUs (AMD EPYC).", "DD-RSH-CAM single point, with a search for lower states, in our DFT code (61 atoms): 561 s on 8 vCPUs (Intel Xeon)."]}